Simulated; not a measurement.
{"formula": "RbLiTlF5", "space_group": "C2/c", "property": "electric field gradients and quadrupole couplings", "method": {"name": "r²SCAN", "program": "dft", "known_error": "In our tests on 74 crystals, 83 quadrupole couplings of various elements lay typically 10% from the measured ones, and within 25% four times in five, though small ones can be far off."}, "notes": ["The gradients are for atoms at rest. Vzz is the tensor's principal value of largest size. A coupling is the size of eQVzz/h, for the isotope's tabulated quadrupole moment Q (Stone, IAEA, INDC(NDS)-0833, 2021). A site's number counts its element's sites in the structure's order.", "Spin–orbit coupling is left out, which can move the gradients at and beside Tl. In our tests it moved some heavy elements' by next to nothing, and Bi's in Bi₂Se₃ by over half.", "We haven't compared a gradient at Tl with measurement, so the known error doesn't cover it.", "The remaining notes are on the crystal's structure and ground state.", "The gap of a halide in r²SCAN is typically 25 to 35% too narrow, by our tests."], "structure": {"cell": {"a": 7.385, "b": 10.025, "c": 8.223, "beta": 114}, "sites": [["Rb", "4e", 0, 0.3409, 0.25], ["Li", "4e", 0, 0.6927, 0.25], ["Tl", "4a", 0, 0, 0], ["F", "4e", 0, 0.0731, 0.25], ["F", "8f", 0.0902, 0.1978, 0.6093], ["F", "8f", 0.199, 0.4276, 0.9029]], "relaxed_in": "r²SCAN", "starting_structure": "a calculated one from the Alexandria database"}, "values": {"sites": {"Rb": {"Vzz_1e21_V_per_m2": 6.72, "asymmetry": 0.38, "isotope": "87Rb", "quadrupole_coupling_size_MHz": 21.7, "highest_NQR_line_MHz": 11.1}, "Li": {"Vzz_1e21_V_per_m2": 0.027, "asymmetry": 0.28, "Vzz_axis": "at 62° to its shortest bond (to F)", "isotope": "7Li", "quadrupole_coupling_size_MHz": 0.026, "highest_NQR_line_MHz": 0.013}, "Tl": {"Vzz_1e21_V_per_m2": 10.2, "asymmetry": 0.75}, "F1": {"Vzz_1e21_V_per_m2": 11.8, "asymmetry": 0.28}, "F2": {"Vzz_1e21_V_per_m2": 10.2, "asymmetry": 0.12}, "F3": {"Vzz_1e21_V_per_m2": 11.2, "asymmetry": 0.08}}}, "ground_state": {"method": "r²SCAN", "program": "dft", "energy_above_hull_meV_per_atom": 36, "magnetic_order": "none"}, "run_times": {"this_property": ["r²SCAN single point with electric field gradients (16 atoms, 150 k-points): 11 s on 16 vCPUs (Intel Xeon)."]}}